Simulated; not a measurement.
{"formula": "V2TeSe3", "space_group": "Pm", "property": "magnetic moments under pressure", "method": {"name": "r²SCAN+rVV10, from cells of slightly less and more volume with the shape and atoms relaxed, at 0 K", "program": "dft", "known_error": "In our tests of r²SCAN on three strongly magnetic metals, the net moment's fall with pressure was within 12% of the measured one in two of them, but three times too small in YFe₂, and in 29 crystals whose d ln m/d ln V was 1 or more, another meta-GGA found no magnetic order in half, and typically differed by a factor of two in the rest."}, "notes": ["Its molecules, chains or layers are only weakly bound to one another, so the modulus, and any slope per GPa, is rough.", "The values leave out spin–orbit coupling.", "The remaining notes are on the crystal's structure and ground state.", "Without a U, r²SCAN+rVV10 can turn an insulating sulfide or selenide with moments into a metal, as r²SCAN did GaV₄S₈ in our tests, though most such metals had no gap in HSE06 either.", "r²SCAN+rVV10 can give a metal moments that are too large, or that the real one lacks, and can choose the wrong order."], "caution": "The crystal's structure or ground state is in some doubt; see the notes after the results.", "structure": {"cell": {"a": 6.281, "b": 3.393, "c": 6.144, "beta": 89.83}, "sites": [["V", "1a", 0, 0, 0], ["V", "1b", 0.4256, 0.5, 0.0067], ["Te", "1a", 0.6451, 0, 0.7304], ["Se", "1a", 0.2946, 0, 0.2625], ["Se", "1b", 0.1368, 0.5, 0.7395], ["Se", "1b", 0.7861, 0.5, 0.2044]], "relaxed_in": "r²SCAN+rVV10", "starting_structure": "a calculated one from the Open Quantum Materials Database"}, "values": {"log_moment_slope_with_log_volume": 0.49, "hydrostatic_bulk_modulus_GPa": 34.6}, "ground_state": {"method": "r²SCAN+rVV10", "program": "dft", "energy_above_hull_meV_per_atom": 74, "magnetic_order": "ferromagnetic", "kind_of_order_is_decided_in_this_method": false}, "notes_on_the_results": {"notes": ["With 2% less and more volume (steps of 0.02 in ln V), and the shape and atoms relaxed, in the same magnetic order, the pressure changes by +0.76 and −0.62 GPa, which is a bulk modulus of 34.6 GPa. Each 1% of volume changes a by 0.13%, b by 0.12% and c by 0.75%, and the angles too.", "The integral of the spin density's size, which is 0.67 μB per atom, changes by −1.02% when squeezed and by +0.94% when stretched, so d ln m/d ln V is 0.49. The net moment changes by +0.010 and −0.007 μB per formula unit.", "The remaining notes are on the crystal's structure and ground state.", "The magnetic order is undecided, since the lowest states are too close to rank with confidence."]}, "run_times": {"this_property": ["r²SCAN+rVV10 relaxation in a fixed cell, 9 runs (6 atoms, 660 k-points, spin-polarised): from 32 s (3 steps) to 71 s (5 steps) on 16 vCPUs, summing to 6.7 min."]}}